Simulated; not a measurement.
{"formula": "La4PdPt", "space_group": "P4/mcc", "property": "relaxed structure and formation energy", "method": {"name": "r²SCAN", "program": "dft", "known_error": "On alloys and other crystals with few anions or none in our tests, it missed measured formation enthalpies by 0.05 eV per atom and volumes by 1.5% on average. Its competing phases and elements may have used any of our builds. Put on one zero, their energies agreed within 0.13 meV per atom in nine of ten, but about one magnetic run in fifty ended in another state."}, "notes": ["A learned potential took the relaxation's first steps, and DFT finished it. No distortion of lower symmetry was looked for, except any that an order of spins or orbitals brings, so the crystal may be unstable against one.", "In our tests the cohesive energies of 22 transition metals missed by 0.4 eV per atom on average, and a compound carries its elements' errors in proportion.", "The states at the Fermi level are averaged over about 0.1 eV.", "The formation energy is relative to double hcp La, fcc Pd (ferromagnetic in r²SCAN, unlike the real metal; the moments lower that metal by about 10 meV per Pd atom) and fcc Pt."], "values": {"formation_energy_eV_per_atom": -0.672, "cohesive_energy_eV_per_atom": 4.92, "band_gap_eV": 0.0, "states_at_fermi_level_per_eV_per_atom": 0.94, "unenhanced_sommerfeld_coefficient_mJ_per_K2_per_mol_of_atoms": 2.21, "density_g_per_cm3": 8.05, "volume_Å3_per_atom": 29.47, "magnetic_order": "antiferromagnetic", "kind_of_order_is_decided_in_this_method": true, "net_moment_μB_per_formula_unit": 0.0, "dimensions_of_bonding": 3, "is_polar": false, "nearest_neighbours_Å": {"La–Pt": 3.13, "La–Pd": 3.18}, "neighbours": {"La": "2 Pt at 3.13 Å, 2 Pd at 3.18 Å and 7 La at 3.62 to 3.83 Å", "Pd": "8 La at 3.18 Å and 2 Pd at 3.31 Å", "Pt": "8 La at 3.13 Å and 2 Pt at 3.31 Å"}, "energy_above_hull_meV_per_atom": null}, "structure": {"cell": {"a": 7.304, "c": 6.627}, "sites": [["La", "8m", 0.1823, 0.3232, 0], ["Pd", "2a", 0, 0, 0.25], ["Pt", "2c", 0.5, 0.5, 0.25]], "relaxed_in": "r²SCAN", "before_relaxation": {"source": "a calculated one from the Alexandria database", "space_group": "P4/mcc", "cell": {"a": 7.245, "c": 6.716}, "sites": [["La", "8m", 0.183, 0.3222, 0], ["Pd", "2a", 0, 0, 0.25], ["Pt", "2c", 0.5, 0.5, 0.25]]}}, "notes_on_the_results": {"notes": ["The energy above the hull has no value, since the competing phases weren't searched for spins that no one atom holds, which could lower them too. Nor were the elements, so the formation energy may be too low. The crystal's state without spin lies at least 98 meV per atom above the hull, by our list of measured and predicted phases in the same method, and perhaps much more.", "The spin density's absolute value adds up to 1.98 μB per formula unit, and the moments within atomic spheres, without their signs, to 0.05. Before it's relaxed, this state lies 8.2 meV per atom below the one without spin. DFT often gives a metal weak moments that the real one lacks, so this one's may not be real.", "Its bands and formation energy have no values with spin–orbit coupling, since the run with it ended with other moments than the run without, which may or may not be the coupling's doing. Those runs have no gap, with the coupling or without it."]}, "run_times": {"relaxation_and_ground_state": ["The learned potential PET-MAD, first guess at the structure, which DFT may not use (12 atoms): 9 s on 4 vCPUs (AMD EPYC).", "r²SCAN single point, 14 runs (12 atoms): from 20 s (96 k-points, light settings) to 2.6 min (96 k-points, spin-polarised, light settings) on 4 vCPUs (Intel Xeon), summing to 16 min.", "r²SCAN single point, 4 runs (spin-polarised, light settings): from 21 s to 65 s (both of those: 24 atoms, 48 k-points) on 16 vCPUs, summing to 3.2 min.", "r²SCAN relaxation, 2 runs (12 atoms, 108 k-points, spin-polarised, 6 steps): 13 to 15 s each on 16 vCPUs (AMD EPYC).", "r²SCAN single point, 16 runs: from 20 s (12 atoms, 64 k-points, light settings) to 10 min (12 atoms, 250 k-points, spin-polarised) on 4 vCPUs (Intel Xeon), summing to 58 min.", "r²SCAN single point (24 atoms, 32 k-points, spin-polarised, light settings): 6.2 min on 4 vCPUs (Intel Xeon).", "r²SCAN relaxation (12 atoms, 108 k-points, spin-polarised, 5 steps): 3.0 min on 4 vCPUs (Intel Xeon).", "r²SCAN single point with band energies (12 atoms, 250 k-points, bands at 134 k-points, spin-polarised): 11 min on 4 vCPUs (Intel Xeon).", "r²SCAN single point with density of states (12 atoms, 54 k-points, 432-point k-mesh for the density of states, spin-polarised): 2.2 min on 4 vCPUs (Intel Xeon).", "r²SCAN+SOC single point with density of states (12 atoms, 54 k-points, 432-point k-mesh for the density of states): 24 min on 4 vCPUs (Intel Xeon).", "Together these used 9.0 vCPU-hours."]}}